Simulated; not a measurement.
{"film": "amorphous Ga–Zn oxide (Ga:Zn = 1:1)", "defect": "two H in an oxygen vacancy", "method": "Plane-wave PAW DFT in VASP 6.6.1, with the potentials In_d, Ga_d_GW, Zn, O and H, at 450 eV, in a periodic amorphous cell of about 72 metal atoms, made self-consistent at the one k-point (¼, ¼, ¼). Each run begins with a rough one in PBEsol, which in a charged cell gives a BRMIX warning, as it starts from neutral atoms. Every run is a single point at a structure that r²SCAN relaxed in our DFT code, in a cell that a learned potential had quenched. A defect's structure is a minimum from a search about one site. It needn't be the lowest there, nor its charge the stable one. The cell has one defect for about 100 O, and a uniform background cancels any charge. Its O are matched to the perfect film's by the least movement, which also names any vacant site, and a distance from the defect is from the nearest of that site and its H. r²SCAN and LAK are meta-GGAs, and HSE06 is a screened hybrid. A hyperfine coupling, as ESR or ENDOR sees it, is between the cell's one unpaired electron and a nucleus, with the atoms at rest, scalar relativity and no spin–orbit coupling. It has an isotropic (Fermi contact) part and a dipolar one, and its principal values include both. The core's polarisation is included for O, and left out for the metals. The nuclear g-factors are 5.586 for ¹H, −0.758 for ¹⁷O, 1.231 for ¹¹⁵In, 1.344 for ⁶⁹Ga and 0.350 for ⁶⁷Zn, from PySCF's table. An atom's spin is that within its own sphere, so the atoms' spins add up to less than one, and H's small sphere holds only about 37% of a neutral H atom's. The spread is the share of the atoms over which the spin lies, by the participation ratio of their spins' sizes. The pattern's standard deviation is that in field of all the ESR lines together, resolved splittings included, from the couplings of all the cell's In, Ga and H, taken as those isotopes, over all directions, at a g of 2 and in a much greater field. It isn't one line's width, and where one nucleus gives most of it, ESR may see separate lines. In, Ga and Zn count as bonded to O within 2.65, 2.35 and 2.5 Å, and to H within 2.45, 2.2 and 2.25, and H to O within 1.3.", "film's_making": "The film is modelled by 8 cubic, periodic and stoichiometric cells of 162 atoms, with no surface and no hydrogen of their own. A learned potential cooled each from a melt, at 10 K/ps from 1,900 to 700 K, at no pressure. r²SCAN relaxed the cells to zero pressure, though a cube keeps a shear stress of about 1 GPa, and aged them: it put a vacancy (neutral, and +2) or a proton at each O, or a hydride beside each metal atom, relaxed, undid that and relaxed again, and kept any form that was over 0.04 eV lower with no O–O or metal–metal bond. A wider search can still find lower ones. A sputtered or ALD film isn't made so, and its structure may differ.", "known_errors": "Such a form is almost never the stable one, and many sites have none. Of about 2,100, 99% lay over the mean of the two neighbouring charges in HSE06, and a neutral H atom by 1.7 to 3.2 eV. In eight small radicals in r²SCAN, each element's largest principal values were on average within 3% of those of PySCF with all electrons. In another, whose spin lies in a p orbital of O, r²SCAN's isotropic part there was 50% too large, and HSE06's 4%. At a Zn with spin in its d shell, the core's term that is left out can exceed the isotropic coupling. In six defects' cells in r²SCAN, four k-points moved the largest isotropic coupling by at most 3%, though in three the gap closed, so a larger cell, which wasn't tried, might not hold the electron so. LAK's and HSE06's values are at r²SCAN's structure, and would differ at their own. No second code has repeated a film.", "lab_check": "Against the largest principal values at ten nuclei, of interstitial Zn in ZnSe, H in CaF₂, muonium in MgO and the radicals ZnH, GaO and InO, HSE06's median miss was 5%, with eight within 30%, which passes our bars of 15% and three quarters. r²SCAN's was 5%, and LAK's 6%. But the only Ga and In among them, in GaO and InO, were 46 and 68% too small in HSE06, 30 and 44% in r²SCAN, and 10 and 12% in LAK. We found no measured coupling of a vacancy, or in a film.", "series": "Hyperfine couplings: pairs of H in oxygen vacancies in amorphous Ga–Zn oxide (Ga:Zn = 1:1)", "cell": {"name": "cell 2, site 115", "atoms_with_no_defect": "Ga36 Zn36 O90", "side_Å": 12.53, "film's_density_g/cm³": 5.17}, "charge": "+1", "hydrogen_is": "two H on metals", "metals_about_the_vacant_site_in_the_perfect_film": "Ga2Zn", "about_this_form": ["This form is a minimum in r²SCAN, but not in HSE06. Relaxing it in HSE06 in our DFT code led to another structure, with a move of 1.8 Å and a formation energy about 0.9 eV lower, whose highest electron lies in the conduction band. All values here, HSE06's included, are at r²SCAN's structure."], "electrons": "one fewer than O²⁻, OH⁻, H⁻ and H₂ need, as with a neutral H atom or a hole on O", "energy_over_the_mean_of_the_two_neighbouring_charges'_forms_in_HSE06_in_dft,_which_is_positive_if_this_form_is_never_the_stable_one_eV": 1.99, "spin's_spread": {"r²SCAN": 0.05, "LAK": 0.049, "HSE06": 0.045}, "atom_with_the_most_spin_in_its_sphere": {"r²SCAN": "H 162", "LAK": "H 162", "HSE06": "H 162"}, "nuclei,_which_are_any_H_and_the_atoms_with_the_most_spin_or_contact_density": [{"nucleus": "¹H of atom 162", "neighbours_(and_how_many_O_each_metal_has)": "Zn at 1.68 Å (3 O), Ga at 2.08 Å (4 O); nearest O at 2.41 and 2.53 Å; H at 1.52 Å", "spin_in_s,_p_and_d": {"r²SCAN": "0.152 0.001 0.000", "LAK": "0.157 0.001 0.000", "HSE06": "0.161 0.001 0.000"}, "isotropic_coupling_MHz": {"r²SCAN": 598, "LAK": 608, "HSE06": 621}, "principal_values_MHz": {"r²SCAN": [594, 598, 602], "LAK": [604, 607, 612], "HSE06": [617, 621, 624]}}, {"nucleus": "¹H of atom 161", "neighbours_(and_how_many_O_each_metal_has)": "Zn at 1.78 Å (3 O), Zn at 1.80 Å (3 O); nearest O at 2.45 and 2.48 Å; H at 1.52 Å", "spin_in_s,_p_and_d": {"r²SCAN": "0.118 0.003 0.000", "LAK": "0.121 0.003 0.000", "HSE06": "0.122 0.003 0.000"}, "isotropic_coupling_MHz": {"r²SCAN": 466, "LAK": 471, "HSE06": 472}, "principal_values_MHz": {"r²SCAN": [458, 461, 478], "LAK": [464, 466, 484], "HSE06": [464, 466, 484]}}, {"nucleus": "⁶⁷Zn of atom 41", "neighbours": "O at 1.93, 1.97 and 1.99 Å; H at 1.80 Å; nearest metal Zn at 2.98 Å", "from_the_defect_Å": 1.8, "in_the_perfect_film": "O at 1.92, 1.96, 1.96 and 2.25 Å; nearest metal Zn at 2.96 Å", "moved_from_there_Å": 0.16, "spin_in_s,_p_and_d": {"r²SCAN": "0.028 0.034 0.021", "LAK": "0.027 0.034 0.021", "HSE06": "0.029 0.035 0.017"}, "isotropic_coupling_MHz": {"r²SCAN": 125, "LAK": 114, "HSE06": 121}, "principal_values_MHz": {"r²SCAN": [115, 119, 140], "LAK": [104, 108, 130], "HSE06": [112, 115, 137]}}, {"nucleus": "¹⁷O of atom 103", "neighbours_(and_how_many_O_each_metal_has)": "Ga at 1.82 Å (4 O), Zn at 1.88 Å (4 O), Zn at 1.93 Å (4 O)", "from_the_defect_Å": 2.53, "in_the_perfect_film": "Ga at 1.83 Å (4 O), Zn at 1.90 Å (4 O), Zn at 1.95 Å (4 O)", "moved_from_there_Å": 0.19, "spin_in_s,_p_and_d": {"r²SCAN": "0.003 0.065 0.000", "LAK": "0.003 0.068 0.000", "HSE06": "0.003 0.060 0.000"}, "isotropic_coupling_MHz": {"r²SCAN": -24.2, "HSE06": -20.9}, "principal_values_MHz": {"r²SCAN": [-11.1, -11.5, -50.0], "LAK": [-14.4, -14.9, -52.4], "HSE06": [-8.6, -8.9, -45.2]}}, {"nucleus": "¹⁷O of atom 90", "neighbours_(and_how_many_O_each_metal_has)": "Ga at 1.90 Å (4 O), Ga at 1.93 Å (4 O), Zn at 1.99 Å (3 O), Zn at 2.20 Å (4 O)", "from_the_defect_Å": 2.45, "in_the_perfect_film": "Ga at 1.85 Å (4 O), Ga at 1.91 Å (4 O), Zn at 1.96 Å (4 O)", "moved_from_there_Å": 0.42, "spin_in_s,_p_and_d": {"r²SCAN": "0.005 0.046 0.000", "LAK": "0.005 0.047 0.000", "HSE06": "0.005 0.042 0.000"}, "isotropic_coupling_MHz": {"r²SCAN": -48.2, "LAK": -48.0, "HSE06": -44.8}, "principal_values_MHz": {"r²SCAN": [-39.0, -39.2, -66.3], "LAK": [-39.4, -39.5, -65.2], "HSE06": [-36.2, -36.3, -61.8]}}, {"nucleus": "⁶⁷Zn of atom 49", "neighbours": "O at 1.92, 1.96 and 1.97 Å; H at 1.68 and 1.78 Å; nearest metal Ga at 3.10 Å", "from_the_defect_Å": 1.68, "in_the_perfect_film": "O at 1.93, 1.94, 1.97 and 1.98 Å; nearest metal Zn at 2.92 Å", "moved_from_there_Å": 0.12, "spin_in_s,_p_and_d": {"r²SCAN": "-0.008 0.000 0.052", "LAK": "-0.010 -0.002 0.056", "HSE06": "-0.008 0.003 0.046"}, "isotropic_coupling_MHz": {"r²SCAN": -37.3, "LAK": -41.8, "HSE06": -36.4}, "principal_values_MHz": {"r²SCAN": [-26.2, -36.4, -49.4], "LAK": [-30.3, -40.5, -54.5], "HSE06": [-25.4, -36.2, -47.7]}}, {"nucleus": "⁶⁹Ga of atom 32", "neighbours": "O at 1.82, 1.83, 1.84 and 1.88 Å; H at 2.08 Å; nearest metal Zn at 2.87 Å", "from_the_defect_Å": 2.0, "in_the_perfect_film": "O at 1.83, 1.83, 1.85 and 1.87 Å; nearest metal Zn at 3.04 Å", "moved_from_there_Å": 0.19, "spin_in_s,_p_and_d": {"r²SCAN": "-0.002 0.003 0.011", "LAK": "-0.003 0.001 0.011", "HSE06": "-0.003 0.003 0.011"}, "isotropic_coupling_MHz": {"r²SCAN": -50.2, "LAK": -63.2, "HSE06": -63.3}, "principal_values_MHz": {"r²SCAN": [-37.3, -53.9, -59.3], "LAK": [-49.7, -67.9, -72.1], "HSE06": [-50.3, -67.4, -72.1]}}, {"nucleus": "⁶⁹Ga of atom 17", "neighbours": "O at 1.77, 1.88, 1.90 and 1.92 Å; nearest metal Ga at 2.79 Å", "from_the_defect_Å": 2.38, "in_the_perfect_film": "O at 1.77, 1.85, 1.86 and 1.90 Å; nearest metal Ga at 3.07 Å", "moved_from_there_Å": 0.55, "spin_in_s,_p_and_d": {"r²SCAN": "-0.001 0.000 0.002", "LAK": "-0.001 -0.001 0.001", "HSE06": "-0.001 0.000 0.002"}, "isotropic_coupling_MHz": {"r²SCAN": -20.0, "LAK": -26.0, "HSE06": -21.7}, "principal_values_MHz": {"r²SCAN": [-15.6, -21.7, -22.7], "LAK": [-21.7, -27.6, -28.8], "HSE06": [-17.3, -23.5, -24.3]}}], "ESR_pattern's_standard_deviation_mT": {"whole": {"r²SCAN": 13.7, "LAK": 14.0, "HSE06": 14.2}, "without_the_nucleus_that_adds_most": {"r²SCAN": 8.6, "LAK": 8.9, "HSE06": 8.9}}, "run_times": ["r²SCAN single point with spin, and hyperfine couplings, in VASP (163 atoms): 1,226 s on 16 vCPUs (Intel Xeon).", "LAK single point with spin, and hyperfine couplings, in VASP (163 atoms): 1,532 s on 16 vCPUs (AMD EPYC).", "HSE06 single point with spin, and hyperfine couplings, in VASP (163 atoms): 4,935 s on 32 vCPUs (AMD EPYC)."]}